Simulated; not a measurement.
{"formula": "Ni3Pt", "space_group": "C2/m", "property": "optical response and colour of a metal", "method": {"name": "r²SCAN", "program": "dft", "known_error": "In our tests on 21 metals, its reflectance near 633 nm missed the measured one by 4 percentage points in the median, but by 19 to 28 in copper, TiN and AuAl₂, and in an earlier test by 38 in VN."}, "notes": ["The spectrum is that of independent particles, without local fields or spin–orbit coupling. The free electrons' damping isn't calculated, but taken as 0.1 eV. The transitions between bands are smeared by 0.1 eV, and their lifetimes, which would smooth peaks and dips, are left out.", "A reflectance is a flat surface's at normal incidence, and the colour is that of its mirror reflection in daylight. They and ε are means over polarisations. The film is free-standing and has that mean ε, and the sunlight is AM1.5G. The sphere is far smaller than the wavelength, and a value for a range is a mean over photon energy.", "These are the figures of the magnetic order that is given, and can change much with that order. The plasma energy and colour can be far off if the moments are false.", "The lowest plasmon is taken as the first energy at which ε₁ rises through zero with an ε₂ under 2, or under 5 if that zero is sharp.", "The remaining notes are on the crystal's structure and ground state.", "r²SCAN can give a metal moments that are too large, or that the real one lacks, and can choose the wrong order."], "values": {"unscreened_plasma_energy_of_free_electrons_eV": 6.17, "least_unscreened_plasma_energy_over_polarisations_eV": 5.15, "polarisation_of_plasmon_and_onset": "in the direction in which the crystal conducts best", "lowest_plasmon_eV": null, "interband_onset_eV": null, "reflectance_percent": {"450 nm": 65, "550 nm": 68, "633 nm": 70, "650 nm": 70}, "permittivity_at_633_nm": {"ε1": -14, "ε2": 24}, "interband_ε2": {"0.5 eV": 84, "0.75 eV": 61, "1 eV": 42, "1.25 eV": 37, "1.5 eV": 36, "2 eV": 22, "3 eV": 12, "5 eV": 5.3}, "plasmonic_quality_−ε1/ε2_at_633_nm": 0.61, "colour_CIELAB": {"L*": 86, "a*": 0, "b*": 3, "C*": 3}, "sunlight_absorbed_by_an_opaque_piece_percent": 28, "daylight_through_a_10_nm_film_percent": 19, "width_of_hyperbolic_range_eV": 0.0, "absorption_of_a_small_sphere_in_water_um2_per_um3": {"400 to 700 nm": 14, "700 to 1350 nm": 3.3}, "mean_interband_ε2_from_800_to_2500_nm": 49}, "structure": {"cell": {"a": 8.464, "b": 2.628, "c": 4.399, "beta": 100.93}, "sites": [["Ni", "2a", 0, 0, 0], ["Ni", "4i", 0.2524, 0, 0.7619], ["Pt", "2d", 0, 0.5, 0.5]], "relaxed_in": "r²SCAN", "starting_structure": "a calculated one from the Alexandria database"}, "ground_state": {"method": "r²SCAN", "program": "dft", "energy_above_hull_meV_per_atom": 24, "magnetic_order": "ferromagnetic"}, "notes_on_the_results": {"notes": ["The free electrons' plasma energy is 6.17 eV (6.9 along b, 6.3 along c and 5.1 perpendicular to the bc plane). The plasmon is given for light polarised in the direction in which the crystal conducts best. That polarisation's ε₁ first rises through zero at 9.70 eV, but with an ε₂ of 2.7 that is too damped to count as a plasmon. With such a loss a zero counts only if its width is under a fifth of its energy, and this one's width is more than that energy. That polarisation has no plasmon up to 24 eV.", "For light polarised in the direction in which the crystal conducts best, the ε₂ of the transitions between bands is already over 1 at 0.3 eV, the lowest energy that is looked at, so no onset is given.", "At 633 nm, depending on the polarisation, the reflectance runs from 66 to 74%, a contrast of 7 points by the unrounded values.", "The absorption of a small sphere of it in water has no strong, clear peak between 0.5 and 5 eV, but rises to 95 μm² per μm³ by 5 eV. The sphere's plasmon needs ε₁ near −3.5 and a small ε₂.", "From 7.86 eV to 8 eV, the highest that is looked at, ε₁ is negative for one polarisation and positive for another. But to count as hyperbolic it has to be larger in size than ε₂ in both, and no such range is 0.05 eV wide. Within that stretch it comes nearest at 7.99 eV, where ε is −0.24 + 3.3i along b and 0.05 + 3.5i at 4° from c.", "The remaining notes are on the crystal's structure and ground state.", "The crystal lies 24 meV per atom above another structure of this formula, one from the Materials Project in space group Pm-3m."]}, "run_times": {"this_property": ["r²SCAN single point with independent-particle optics (4 atoms, 5,184 k-points, 37 empty bands, spin-polarised): 29 min on 32 vCPUs (Intel Xeon)."]}}